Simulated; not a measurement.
{"formula": "AcNiPuS4", "space_group": "P-1", "property": "relaxed structure and formation energy", "method": {"name": "r²SCAN", "program": "dft", "known_error": "On compounds of Pa to Cm in our tests, with or without rVV10, it missed over 50 measured formation enthalpies by 0.07 to 0.08 eV per atom and 147 volumes by 2.2% on average."}, "notes": ["A learned potential took the relaxation's first steps, and DFT finished it. No distortion of lower symmetry was looked for, except any that an order of spins or orbitals brings, so the crystal may be unstable against one.", "The values with spin–orbit coupling rest on a further run, with no atom moved and the spins started along c. All the others leave it out. With Pa to Cm we haven't tested the coupling's effect on the formation energy against measurement, and it can differ much between functionals and between programs.", "The hull is built from a list of measured and predicted phases of these elements, in the same method. Most of those were relaxed by a learned potential and then loosely by DFT, which in a few left the potential's cell as it was.", "In our tests the cohesive energies of 22 transition metals missed by 0.4 eV per atom on average, and a compound carries its elements' errors in proportion.", "In our tests the cohesive energies of Th to Cm missed by up to 1 eV per atom.", "The density takes Pu's mass number as 244.", "A label such as S1 counts that element's sites, in the structure's order.", "Our list of phases has no other structure of this formula, so none was compared.", "A partly filled 5f shell has several states in r²SCAN, and a calculation can end in one that is up to 0.1 eV per atom above the lowest, with another gap and another ranking of the magnetic orders. An order of the 5f electrons can distort a crystal far more here than it really does: in our tests it strained a cubic one by 3.5%.", "The moments on plutonium are the spins alone, without the orbital moment, which opposes the spin and is usually as large or larger. The real moments on plutonium, and their order, may be quite different, or they may vanish. With five 5f electrons plutonium's real moment is about 1 μB at most, and with six it is zero, so a larger spin here doesn't mean a larger real moment.", "Actinium and plutonium have no stable isotopes, so this crystal is radioactive.", "r²SCAN can choose the wrong magnetic order, or give one to a crystal that really has none."], "caution": "Some of these results are doubtful; see the notes after them.", "values": {"formation_energy_eV_per_atom": -1.758, "energy_above_hull_meV_per_atom": 70, "cohesive_energy_eV_per_atom": 5.08, "band_gap_eV": 0.19, "gap_is_direct": false, "least_direct_gap_eV": 0.3, "density_g_per_cm3": 6.99, "volume_Å3_per_atom": 22.32, "magnetic_order": "antiferromagnetic", "kind_of_order_is_decided_in_this_method": true, "net_moment_μB_per_formula_unit": 0.0, "formation_energy_with_spin_orbit_eV_per_atom": -1.751, "band_gap_with_spin_orbit_eV": 0.25, "dimensions_of_bonding": 3, "is_polar": false, "nearest_neighbours_Å": {"Ni–S": 2.2, "Pu–S": 2.79, "Ac–S": 2.9}, "neighbours": {"Ni": "4 S (1 at 2.20, 2 at 2.22 and 1 at 2.23 Å) and 1 Pu at 3.20 Å [NiS₄ tetrahedron, angles 92 to 119°]", "Ac": "8 S at 2.90 to 3.31 Å", "Pu": "8 S (7 at 2.79 to 3.00 and 1 at 3.68 Å) and 3 Ni (1 at 3.20, 1 at 3.50 and 1 at 3.53 Å) [1 more S at 4.09 Å]", "S1 and S4": "1 Ni at 2.22 Å, 2 Pu at 2.84 to 2.90 Å and 2 Ac at 3.09 to 3.11 Å", "S2": "1 Ni at 2.23 Å, 1 Pu at 2.84 Å and 3 Ac (1 at 2.95, 1 at 3.28 and 1 at 3.31 Å)", "S3": "1 Ni at 2.20 Å, 3 Pu (1 at 2.79, 1 at 3.00 and 1 at 3.68 Å) and 1 Ac at 2.90 Å"}, "shortest_distances_of_other_pairs_Å": {"Ni–Ac": 3.73}, "lowest_mixture_of_other_formulas": [{"formula": "Ac2PuS5", "space_group": "Pnma", "share_of_atoms": 0.571, "formation_energy_eV_per_atom": -2.326, "structure_is_from": "Alexandria"}, {"formula": "Ni3S2", "space_group": "R32", "share_of_atoms": 0.179, "formation_energy_eV_per_atom": -0.432, "structure_is_from": "the Materials Project"}, {"formula": "Pu2S3", "space_group": "Pnma", "share_of_atoms": 0.179, "formation_energy_eV_per_atom": -2.167, "structure_is_by_analogy": true}, {"formula": "NiS", "space_group": "P6_3/mmc", "share_of_atoms": 0.071, "formation_energy_eV_per_atom": -0.486}], "energy_above_that_mixture_meV_per_atom": 70}, "structure": {"cell": {"a": 6.243, "b": 6.446, "c": 8.177, "alpha": 71.98, "beta": 89.82, "gamma": 87.17}, "sites": [["Ni", "2i", 0.2491, 0.2433, 0.1787], ["Ac", "2i", 0.2492, 0.7453, 0.5628], ["Pu", "2i", 0.2825, 0.763, 0.0566], ["S", "2i", 0.0001, 0.0019, 0.7724], ["S", "2i", 0.2452, 0.424, 0.372], ["S", "2i", 0.2657, 0.4308, 0.905], ["S", "2i", 0.4882, 0.0157, 0.7547]], "relaxed_in": "r²SCAN", "before_relaxation": {"source": "a calculated one from the Alexandria database", "left_out_as_compressed": true, "compared_with": "the relaxed cell, which is over 3% larger"}}, "notes_on_the_results": {"notes": ["The crystal's relaxation began in space group P2_1/m with 14 atoms in the primitive cell, and didn't keep that symmetry.", "Through its 4 S, Ni shares edges with 3 Ac and 4 Pu, and corners with 2 Ac. Through its 8 S, Ac shares faces with 2 Pu, edges with 3 Ni, 4 Ac and 2 Pu, and corners with 2 Ni, 2 Ac and 4 Pu. Through its 8 S, Pu shares faces with 2 Ac, edges with 4 Ni, 2 Ac and 4 Pu, and corners with 4 Ac and 2 Pu.", "The formation energy is relative to ferromagnetic fcc Ni, fcc Ac, distorted δ-Pu (not its usual form, antiferromagnetic in r²SCAN, unlike the real metal) and orthorhombic S₈.", "Its gap is called direct or indirect in the zone of the magnetic cell, which is twice as large as the crystal's primitive cell and folds its bands. r²SCAN puts the filled 5f levels of plutonium too high and the empty ones too low, so the real gap may be much wider than r²SCAN's.", "Spin–orbit coupling changes the gap by at most a third, and on average narrows the direct gaps by under a third of the least one, so the bands are taken not to be inverted by it. Its band edges weren't searched for again with spin–orbit coupling, so its gap with that may be too wide."]}, "run_times": {"relaxation_and_ground_state": ["The learned potential PET-OMat, first guess at the structure, which DFT may not use (14 atoms): 9 s on 4 vCPUs (Intel Xeon).", "r²SCAN single point (14 atoms, 36 k-points, spin-polarised): 3.5 min on 4 vCPUs (Intel Xeon).", "r²SCAN single point, 47 runs (spin-polarised): from 38 s (14 atoms, 96 k-points, light settings) to 17 min (28 atoms, 96 k-points) on 16 vCPUs, summing to 3.0 h.", "r²SCAN single point, 2 runs (28 atoms, 96 k-points, spin-polarised): 12 to 25 min each on 32 vCPUs (Intel Xeon).", "r²SCAN relaxation, 3 runs (spin-polarised): from 10 min (14 atoms, 150 k-points, 10 steps) to 37 min (28 atoms, 80 k-points, 8 steps) on 16 vCPUs, summing to 68 min.", "r²SCAN relaxation, 2 runs (28 atoms, spin-polarised, 12 steps): 52 min (36 k-points) and 3.1 h (90 k-points) on 32 vCPUs (Intel Xeon).", "r²SCAN relaxation, with its SCF unconverged, 2 runs (28 atoms, spin-polarised): 80 s (36 k-points) and 17 min (90 k-points) on 16 vCPUs.", "r²SCAN single point with band energies, 2 runs (28 atoms, 96 k-points, spin-polarised): 18 min (bands at 30 k-points) and 19 min (bands at 139 k-points) on 32 vCPUs (Intel Xeon).", "r²SCAN single point with band energies (28 atoms, 24 k-points, bands at 14 k-points, spin-polarised): 8.9 min on 16 vCPUs (Intel Xeon).", "r²SCAN+SOC single point with band energies (28 atoms, 24 k-points, bands at 14 k-points): 32 min on 16 vCPUs (Intel Xeon).", "Together these used 249 vCPU-hours."]}}